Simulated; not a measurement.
{"formula": "C15H15FN4O4", "space_group": "P-1", "property": "electric field gradients and quadrupole couplings", "method": {"name": "r²SCAN+rVV10", "program": "dft", "known_error": "In our tests on 74 crystals, 83 quadrupole couplings of various elements lay typically 10% from the measured ones, and within 25% four times in five, though small ones can be far off."}, "notes": ["The gradients are for atoms at rest. Vzz is the tensor's principal value of largest size. A coupling is the size of eQVzz/h, for the isotope's tabulated quadrupole moment Q (Stone, IAEA, INDC(NDS)-0833, 2021). A site's number counts its element's sites in the structure's order.", "Our tests had no ²H, and no ¹⁴N in a molecule. Where water or a CH₃, NH₃ or NH₄ group turns, a measured coupling is an average, and can be far smaller.", "The remaining notes are on the crystal's structure and ground state.", "In a crystal of molecules, the gap in r²SCAN+rVV10 was typically 35 to 45% narrower than by G₀W₀ in our tests."], "caution": "Some of these results are doubtful; see the notes after them.", "structure": {"cell": {"a": 8.561, "b": 9.576, "c": 10.354, "alpha": 105.56, "beta": 108.34, "gamma": 106.46}, "sites": [["C", "2i", 0.0011, 0.2755, 0.353], ["C", "2i", 0.0337, 0.1099, 0.8074], ["C", "2i", 0.0814, 0.406, 0.6233], ["C", "2i", 0.0903, 0.1674, 0.9605], ["C", "2i", 0.104, 0.6779, 0.4178], ["C", "2i", 0.1318, 0.5938, 0.1759], ["C", "2i", 0.1578, 0.9904, 0.2953], ["C", "2i", 0.1558, 0.1503, 0.7468], ["C", "2i", 0.2266, 0.7751, 0.5615], ["C", "2i", 0.2691, 0.2659, 0.0536], ["C", "2i", 0.3101, 0.8835, 0.8294], ["C", "2i", 0.31, 0.4359, 0.5245], ["C", "2i", 0.3308, 0.2516, 0.8433], ["C", "2i", 0.3723, 0.7804, 0.4285], ["C", "2i", 0.3922, 0.3109, 0.9956], ["H", "2i", -0.0179, 0.383, 0.8815], ["H", "2i", 0.0047, 0.8636, -0.0069], ["H", "2i", 0.1152, 0.106, 0.6282], ["H", "2i", 0.2379, 0.6316, 0.1408], ["H", "2i", 0.0884, 0.4679, 0.1539], ["H", "2i", 0.2528, 0.9435, 0.8941], ["H", "2i", 0.311, 0.3084, 0.1722], ["H", "2i", 0.3249, 0.5071, 0.4595], ["H", "2i", 0.3891, 0.5084, 0.6418], ["H", "2i", 0.4278, 0.9695, 0.8331], ["H", "2i", 0.3965, 0.0626, 0.3053], ["H", "2i", 0.3516, 0.3399, 0.4901], ["H", "2i", 0.3468, 0.7996, 0.8726], ["H", "2i", 0.4806, 0.8086, 0.395], ["H", "2i", 0.4683, 0.6101, 0.9339], ["O", "2i", 0.052, 0.2622, 0.2543], ["O", "2i", 0.1959, 0.5004, 0.7471], ["O", "2i", 0.2091, 0.0554, 0.429], ["O", "2i", 0.2673, -0.0016, 0.2286], ["N", "2i", 0.1227, 0.3683, 0.5004], ["N", "2i", 0.1772, 0.7989, 0.6759], ["N", "2i", 0.2016, 0.6832, 0.3342], ["N", "2i", 0.3935, 0.8379, 0.5685], ["F", "2i", 0.4495, 0.2968, 0.786]], "relaxed_in": "r²SCAN+rVV10", "starting_structure": "a measured one from the Crystallography Open Database"}, "values": {"sites": {"C1": {"Vzz_1e21_V_per_m2": -1.8, "asymmetry": 0.88}, "C2": {"Vzz_1e21_V_per_m2": 2.23, "asymmetry": 0.58}, "C3": {"Vzz_1e21_V_per_m2": -2.56, "asymmetry": 0.99}, "C4": {"Vzz_1e21_V_per_m2": 3.28, "asymmetry": 0.19}, "C5": {"Vzz_1e21_V_per_m2": 2.27, "asymmetry": 0.09}, "C6": {"Vzz_1e21_V_per_m2": 4.11, "asymmetry": 0.02}, "C7": {"Vzz_1e21_V_per_m2": 3.59, "asymmetry": 0.83}, "C8": {"Vzz_1e21_V_per_m2": 2.65, "asymmetry": 0.16}, "C9": {"Vzz_1e21_V_per_m2": -1.77, "asymmetry": 0.22}, "C10": {"Vzz_1e21_V_per_m2": 3.13, "asymmetry": 0.09}, "C11": {"Vzz_1e21_V_per_m2": 3.94, "asymmetry": 0.09}, "C12": {"Vzz_1e21_V_per_m2": 3.72, "asymmetry": 0.15}, "C13": {"Vzz_1e21_V_per_m2": -4.5, "asymmetry": 0.89}, "C14": {"Vzz_1e21_V_per_m2": -2.54, "asymmetry": 0.21}, "C15": {"Vzz_1e21_V_per_m2": 2.83, "asymmetry": 0.22}, "H1": {"Vzz_1e21_V_per_m2": 2.75, "asymmetry": 0.1, "isotope": "2H", "quadrupole_coupling_size_MHz": 0.19, "highest_NQR_line_MHz": 0.147}, "H2": {"Vzz_1e21_V_per_m2": 2.86, "asymmetry": 0.03, "isotope": "2H", "quadrupole_coupling_size_MHz": 0.198, "highest_NQR_line_MHz": 0.15}, "H3": {"Vzz_1e21_V_per_m2": 2.77, "asymmetry": 0.04, "isotope": "2H", "quadrupole_coupling_size_MHz": 0.192, "highest_NQR_line_MHz": 0.145}, "H4": {"Vzz_1e21_V_per_m2": 2.76, "asymmetry": 0.1, "isotope": "2H", "quadrupole_coupling_size_MHz": 0.191, "highest_NQR_line_MHz": 0.148}, "H5": {"Vzz_1e21_V_per_m2": 2.66, "asymmetry": 0.09, "isotope": "2H", "quadrupole_coupling_size_MHz": 0.184, "highest_NQR_line_MHz": 0.142}, "H6": {"Vzz_1e21_V_per_m2": 2.76, "asymmetry": 0.08, "isotope": "2H", "quadrupole_coupling_size_MHz": 0.191, "highest_NQR_line_MHz": 0.147}, "H7": {"Vzz_1e21_V_per_m2": 2.89, "asymmetry": 0.05, "isotope": "2H", "quadrupole_coupling_size_MHz": 0.199, "highest_NQR_line_MHz": 0.152}, "H8": {"Vzz_1e21_V_per_m2": 2.81, "asymmetry": 0.08, "isotope": "2H", "quadrupole_coupling_size_MHz": 0.194, "highest_NQR_line_MHz": 0.15}, "H9": {"Vzz_1e21_V_per_m2": 2.79, "asymmetry": 0.07, "isotope": "2H", "quadrupole_coupling_size_MHz": 0.193, "highest_NQR_line_MHz": 0.148}, "H10": {"Vzz_1e21_V_per_m2": 2.79, "asymmetry": 0.09, "isotope": "2H", "quadrupole_coupling_size_MHz": 0.193, "highest_NQR_line_MHz": 0.149}, "H11": {"Vzz_1e21_V_per_m2": 2.18, "asymmetry": 0.17, "isotope": "2H", "quadrupole_coupling_size_MHz": 0.151, "highest_NQR_line_MHz": 0.12}, "H12": {"Vzz_1e21_V_per_m2": 2.74, "asymmetry": 0.07, "isotope": "2H", "quadrupole_coupling_size_MHz": 0.19, "highest_NQR_line_MHz": 0.146}, "H13": {"Vzz_1e21_V_per_m2": 2.71, "asymmetry": 0.07, "isotope": "2H", "quadrupole_coupling_size_MHz": 0.188, "highest_NQR_line_MHz": 0.144}, "H14": {"Vzz_1e21_V_per_m2": 2.79, "asymmetry": 0.08, "isotope": "2H", "quadrupole_coupling_size_MHz": 0.193, "highest_NQR_line_MHz": 0.148}, "H15": {"Vzz_1e21_V_per_m2": 2.74, "asymmetry": 0.05, "isotope": "2H", "quadrupole_coupling_size_MHz": 0.189, "highest_NQR_line_MHz": 0.144}, "O1": {"Vzz_1e21_V_per_m2": -13.9, "asymmetry": 0.43, "isotope": "17O", "quadrupole_coupling_size_MHz": 8.58, "highest_NQR_line_MHz": 2.49}, "O2": {"Vzz_1e21_V_per_m2": -14.3, "asymmetry": 0.36, "isotope": "17O", "quadrupole_coupling_size_MHz": 8.84, "highest_NQR_line_MHz": 2.59}, "O3": {"Vzz_1e21_V_per_m2": -14.5, "asymmetry": 0.13, "isotope": "17O", "quadrupole_coupling_size_MHz": 8.97, "highest_NQR_line_MHz": 2.68}, "O4": {"Vzz_1e21_V_per_m2": 12.5, "asymmetry": 0.18, "isotope": "17O", "quadrupole_coupling_size_MHz": 7.72, "highest_NQR_line_MHz": 2.3}, "N1": {"Vzz_1e21_V_per_m2": -7.67, "asymmetry": 0.1, "Vzz_axis": "at 89° to its shortest bond (to C)", "isotope": "14N", "quadrupole_coupling_size_MHz": 3.79, "highest_NQR_line_MHz": 2.94}, "N2": {"Vzz_1e21_V_per_m2": -8.37, "asymmetry": 0.05, "Vzz_axis": "at 88° to its shortest bond (to C)", "isotope": "14N", "quadrupole_coupling_size_MHz": 4.14, "highest_NQR_line_MHz": 3.15}, "N3": {"Vzz_1e21_V_per_m2": -5.06, "asymmetry": 0.17, "Vzz_axis": "at 89° to its shortest bond (to C)", "isotope": "14N", "quadrupole_coupling_size_MHz": 2.5, "highest_NQR_line_MHz": 1.98}, "N4": {"Vzz_1e21_V_per_m2": -5.95, "asymmetry": 0.66, "Vzz_axis": "at 51° to its shortest bond (to C)", "isotope": "14N", "quadrupole_coupling_size_MHz": 2.94, "highest_NQR_line_MHz": 2.69}, "F": {"Vzz_1e21_V_per_m2": 27.1, "asymmetry": 0.17}}}, "ground_state": {"method": "r²SCAN+rVV10", "program": "dft", "energy_above_hull_meV_per_atom": 214, "magnetic_order": "none"}, "notes_on_the_results": {"notes": ["By Löwdin's projections, N1's p orbital along the axis of Vzz holds 1.55 electrons, and the two across it 1.19 each on average; N2's p orbital along the axis of Vzz holds 1.55 electrons, and the two across it 1.18 each on average; N4's p orbital along the axis of Vzz holds 1.51 electrons, and the two across it 1.22 each on average. These counts move charge from anions to cations, so they compare only between sites with like neighbours, and to about 0.03 electron. In our tests such counts followed large changes of a gradient, but not always those of about 10%.", "Where the asymmetry is near 1, Vzz's sign and axis say little.", "The remaining notes are on the crystal's structure and ground state.", "Its volume ends 8% smaller than in the measured structure from which it began. The calculation leaves out thermal and zero-point expansion."]}, "run_times": {"this_property": ["r²SCAN+rVV10 single point with electric field gradients (78 atoms, 72 k-points): 25 s on 16 vCPUs (AMD EPYC).", "r²SCAN+rVV10 single point (78 atoms, 72 k-points): 98 s on 16 vCPUs (Intel Xeon).", "Together these used 33 vCPU-minutes."]}}